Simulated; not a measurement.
{"formula": "La6CoRh2Au", "space_group": "R3", "property": "orbital make-up of the electronic states", "method": {"name": "r²SCAN, with Löwdin's projections of the states", "program": "our DFT code", "known_error": "In our tests on 61 crystals, our DFT code and VASP agreed within 0.05 eV on a centre and 1 point on a share nine times in ten, but another choice of orbitals often changes a share by 10 to 60% of itself, and typically moves a centre by 0.1 eV, or by 0.3 for an early metal's d and 0.7 for a metal's p."}, "notes": ["Our DFT code projects the states on free atoms' orbitals, made orthogonal by Löwdin's method, and our own script averages over energy, so counts and shares are approximate.", "A shell's centre is the mean energy of the middle 80% of its filled states, over all its element's atoms, and its marks are the means around their 10% and 90% points. Its count includes its share of the bonds, so a formally empty shell has one too.", "Energies are from the Fermi level, and states are counted down to −12 eV, or −17 for La 5d. A shell may have gaps between its marks, so its centre is a mean and needn't be a level. Weight in a distant band can pull a mark far out, and the centre too.", "Densities of states are of both spins, and are converged to about 5%, except beside narrow peaks and in dips. Those at the Fermi level are averaged over about 0.1 eV, so beside a steep edge they take in its tail.", "The rest of the states lies in shells that aren't named, such as most elements' outer s, or in no orbital, as between the atoms. Most metals' empty p shells aren't projected on, so their neighbours' counts and shares take in part of that weight.", "The d shell of La is wide enough to take in part of the neighbours' states, so its weight in the filled states and at the Fermi level can be too high.", "The f shell of La is empty in the free atom, so its count is mixed in from other states, and its weight in the filled states and at the Fermi level depends much on the projection.", "These states are calculated without spin–orbit coupling, which would split Au 5d.", "The remaining notes are on the crystal's structure and ground state.", "r²SCAN puts the magnetic metals Cr, Fe and Co too low in energy beside many of their compounds, so one that has been made can seem unstable, most of all where that element is among its competing phases."], "values": {"filled_shells": {"La 5d": {"electrons_per_atom": 2.1, "centre_eV": -1.82, "lower_mark_eV": -3.7, "upper_mark_eV": -0.3}, "La 4f": {"electrons_per_atom": 0.2, "centre_eV": -1.77, "lower_mark_eV": -3.6, "upper_mark_eV": -0.2}, "Co 3d": {"electrons_per_atom": 8.0, "centre_eV": -1.59, "lower_mark_eV": -2.1, "upper_mark_eV": -1.2}, "Rh 4d": {"electrons_per_atom": 8.3, "centre_eV": -2.65, "lower_mark_eV": -3.1, "upper_mark_eV": -1.9}, "Au 5d": {"electrons_per_atom": 9.5, "centre_eV": -5.33, "lower_mark_eV": -5.4, "upper_mark_eV": -5.0}}, "states_at_the_fermi_level_per_eV_per_atom": 0.86, "mean_states_per_eV_per_atom_in_ranges_from_the_fermi_level": {"−1.5 to 0 eV": 0.74, "−0.3 to 0 eV": 0.65, "0 to 0.3 eV": 0.89, "0 to 1.5 eV": 1.34}, "shares_at_the_fermi_level_percent": {"La 5d": 63, "La 4f": 6, "Co 3d": 5, "Rh 4d": 5, "Au 5d": 1, "the rest": 20}, "states_at_the_fermi_level_per_eV_per_atom_of_its_element": {"La 5d": 0.91, "La 4f": 0.093, "Co 3d": 0.42, "Rh 4d": 0.2, "Au 5d": 0.062}}, "structure": {"cell": {"a": 7.183, "c": 19.945}, "sites": [["La", "9b", 0.0022, 0.6518, 0], ["La", "9b", 0.0065, 0.364, 0.1743], ["Co", "3a", 0, 0, 0.5944], ["Rh", "3a", 0, 0, 0.2427], ["Rh", "3a", 0, 0, 0.7499], ["Au", "3a", 0, 0, 0.0925]], "relaxed_in": "r²SCAN", "starting_structure": "a calculated one from the Alexandria database"}, "ground_state": {"method": "r²SCAN", "program": "our DFT code", "energy_above_hull_meV_per_atom": 102, "magnetic_order": "none"}, "notes_on_the_results": {"notes": ["Within 1.5 eV of the Fermi level the density of states, per eV and atom and averaged over about 0.1 eV, is highest (2.53) at the lower end of that range. Within 1.5 eV of the Fermi level it is lowest (0.46) at −0.25 eV."]}, "run_times": {"this_property": ["Our DFT code, r²SCAN single point with density of states (10 atoms, 6×6×6 k-mesh, 11×11×11 k-mesh for the density of states): 59 s on 16 vCPUs (AMD EPYC)."]}}